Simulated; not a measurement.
{"formula": "CuIn5S8", "space_group": "F-43m", "property": "relaxed structure and formation energy", "method": {"name": "r²SCAN", "program": "dft", "known_error": "On compounds other than oxides and halides in our tests, it missed measured formation enthalpies by 0.06 eV per atom and volumes by 1.6% on average. Its competing phases and elements may have used one too. Put on one zero, their energies agreed within 0.13 meV per atom in nine of ten, but about one magnetic run in fifty ended in another state."}, "notes": ["A learned potential took the relaxation's first steps, and DFT finished it. No distortion of lower symmetry was looked for, except any that an order of spins or orbitals brings, so the crystal may be unstable against one.", "The hull is built from a list of measured and predicted phases of these elements, in the same method. Most of those were relaxed by a learned potential and then loosely by DFT, which in a few left the potential's cell as it was.", "In our tests the cohesive energies of 22 transition metals missed by 0.4 eV per atom on average, and a compound carries its elements' errors in proportion.", "A label such as In1 counts that element's sites, in the structure's order.", "The formation energy is relative to fcc Cu, tetragonal In and orthorhombic S₈.", "The relaxed crystal is itself among the listed phases, one from the Materials Project.", "r²SCAN puts Cu's and Ag's filled d levels too high, so such a compound's gap is typically 0.6 to 1.1 eV too narrow, and can close."], "caution": "Some of these results are doubtful; see the notes after them.", "structure": {"cell": {"a": 10.729}, "sites": [["Cu", "4a", 0, 0, 0], ["In", "4c", 0.25, 0.25, 0.25], ["In", "16e", 0.6313, 0.6313, 0.6313], ["S", "16e", 0.3839, 0.3839, 0.3839], ["S", "16e", 0.8732, 0.8732, 0.8732]], "relaxed_in": "r²SCAN", "before_relaxation": {"source": "a calculated one from the Materials Project", "space_group": "F-43m", "cell": {"a": 10.655}, "sites": [["Cu", "4a", 0, 0, 0], ["In", "4c", 0.25, 0.25, 0.25], ["In", "16e", 0.6315, 0.6315, 0.6315], ["S", "16e", 0.3843, 0.3843, 0.3843], ["S", "16e", 0.8738, 0.8738, 0.8738]]}}, "values": {"formation_energy_eV_per_atom": -0.738, "energy_above_hull_meV_per_atom": 0, "cohesive_energy_eV_per_atom": 3.56, "band_gap_eV": 0.38, "gap_is_direct": false, "least_direct_gap_eV": 0.48, "density_g_per_cm3": 4.81, "volume_Å3_per_atom": 22.05, "magnetic_order": "none", "dimensions_of_bonding": 3, "is_polar": false, "nearest_neighbours_Å": {"Cu–S": 2.36, "In–S": 2.49}, "neighbours": {"Cu": "4 S at 2.36 Å [CuS₄ tetrahedron]", "In1": "4 S at 2.49 Å [InS₄ tetrahedron]", "In2": "6 S (3 at 2.60 and 3 at 2.66 Å) [InS₆ octahedron, angles 83 to 92°]", "S1": "4 In (1 at 2.49 and 3 at 2.66 Å)", "S2": "1 Cu at 2.36 Å and 3 In at 2.60 Å"}, "shortest_distances_of_other_pairs_Å": {"In–In": 3.6}, "lowest_mixture_of_other_formulas": [{"formula": "In2S3", "space_group": "I4_1/amd", "share_of_atoms": 0.714, "formation_energy_eV_per_atom": -0.767, "structure_is_from": "the Materials Project"}, {"formula": "CuInS2", "space_group": "I-42d", "share_of_atoms": 0.286, "formation_energy_eV_per_atom": -0.64, "structure_is_from": "the Materials Project"}], "energy_above_that_mixture_meV_per_atom": -7}, "measured": ["Measured on CuIn5S8 (alloy, Fd-3m): band gap 1.3 eV (optical absorption).", "Measured on CuIn5S8 (alloy, Fd-3m): band gap 1.35 eV (0 K, intrinsic resistivity and Hall effect).", "Measured on Cu0.5In2.5S4 (alloy, spinel, Fd-3m): density 4.85 g/cm³ (X-ray density).", "Measured on CuIn5S8 (alloy, Fd-3m): smallest direct gap 1.62 eV (300 K, photoresponse edge of a surface barrier)."], "notes_on_the_results": {"notes": ["With a gap as narrow as this crystal's, r²SCAN can put the wrong valley lowest, as it does in Ge.", "Through its 4 S, Cu shares corners with 12 In. Through its 4 S, In1 shares corners with 12 In (In–S–In 120°). Through its 6 S, In2 shares edges with 6 In, and corners with 3 Cu and 3 In (In–S–In 120°).", "Learned potentials relaxed some other structures of this formula and put them higher, and DFT didn't calculate them, so one may still be lower. The nearest are in space groups C2 and P-42m, and are estimated to lie about 35 and 35 meV per atom higher.", "No moments survive from a start with parallel spins.", "The band gap is indirect, from a point near k = (0.4, 0.4, 0) to Γ. The least direct gap lies at Γ. Here k is in the reciprocal axes of the conventional cell."]}, "run_times": {"relaxation_and_ground_state": ["The learned potential PET-MAD, first guess at the structure, which DFT may not use (14 atoms): 15 s on 4 vCPUs (AMD EPYC).", "r²SCAN single point, 5 runs (14 atoms): from 11 s (4×4×4 k-mesh, light settings) to 17 s (4×4×4 k-mesh, spin-polarised, light settings) on 4 vCPUs (AMD EPYC), summing to 69 s.", "r²SCAN relaxation (14 atoms, 4×4×4 k-mesh, 4 steps): 20 s on 4 vCPUs (AMD EPYC).", "r²SCAN single point with band energies, 2 runs (14 atoms, 4×4×4 k-mesh): 19 s (bands at 13 k-points) and 23 s (bands at 33 k-points) on 4 vCPUs (AMD EPYC).", "Together these used 9.7 vCPU-minutes."]}}